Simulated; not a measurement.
{"formula": "C32H32CuN2O10", "space_group": "P-1", "property": "magnetic ground state among collinear orders", "method": {"name": "r²SCAN+rVV10", "program": "dft", "known_error": "On insulators without a U in our tests, it told rightly whether a magnet has a net moment or is an antiferromagnet in 124 of 135, missed measured ordered moments by 0.4 μB on average, and gave an order to 9 of 22 that really have none. Its competing phases and elements may have used one too. Put on one zero, their energies agreed within 0.13 meV per atom in nine of ten, but about one magnetic run in fifty ended in another state."}, "notes": ["The moments are spins alone, and a site's is that within a sphere whose radius is about 0.4 of its atom's shortest bond.", "A label such as O2 counts that element's sites, in the structure's order.", "r²SCAN binds monovalent Cu in oxides too weakly against divalent Cu and the metal, by about 0.1 eV for each Cu atom in our test against measurement. So it makes Cu₂O unstable against CuO and Cu, though the real one is stable.", "Without a U, the gap in r²SCAN+rVV10 of a compound with moments on an open d shell can be several times too narrow."], "caution": "Some of these results are doubtful; see the notes after them.", "values": {"magnetic_order": "ferromagnetic", "kind_of_order_is_decided_in_this_method": false, "net_moment_μB_per_formula_unit": 1.0, "magnetisation_T": 0.016, "site_moments_μB": {"N": 0.05, "Cu": 0.64, "O2": 0.07}, "list_of_orders": [{"order": "spins opposed in none of the Cu–Cu pairs at 5.74 Å, all at 10.92 Å and all at 11.96 Å", "energy_meV_per_magnetic_atom": -0.2}, {"order": "spins opposed in all of the Cu–Cu pairs at 5.74 Å, none at 10.92 Å and all at 11.96 Å", "energy_meV_per_magnetic_atom": -0.2}, {"order": "spins opposed in none of the Cu–Cu pairs at 5.74 Å, all at 10.92 Å and none at 11.96 Å", "energy_meV_per_magnetic_atom": -0.2}, {"order": "spins opposed in all of the Cu–Cu pairs at 5.74 Å, none at 10.92 Å and none at 11.96 Å", "energy_meV_per_magnetic_atom": -0.2}, {"order": "parallel spins", "energy_meV_per_magnetic_atom": 0}]}, "structure": {"cell": {"a": 5.739, "b": 10.925, "c": 11.958, "alpha": 78.21, "beta": 77.85, "gamma": 78.41}, "sites": [["N", "2i", 0.1535, 0.1519, 0.9855], ["H", "2i", 0.0639, 0.0538, 0.3522], ["H", "2i", 0.0847, 0.7398, 0.118], ["H", "2i", 0.0589, 0.4612, 0.8747], ["H", "2i", 0.174, 0.0318, 0.592], ["H", "2i", 0.2093, 0.845, 0.4652], ["H", "2i", 0.2553, 0.2283, 0.5375], ["H", "2i", 0.3238, 0.4574, 0.2552], ["H", "2i", 0.3557, 0.8596, 0.3197], ["H", "2i", 0.3754, 0.4266, 0.5514], ["H", "2i", 0.3336, 0.5724, 0.9146], ["H", "2i", 0.3845, 0.7033, 0.635], ["H", "2i", 0.3321, 0.2322, 0.3229], ["H", "2i", 0.4079, 0.0595, 0.0875], ["H", "2i", 0.4466, 0.658, 0.2686], ["H", "2i", 0.4194, 0.8604, 0.7062], ["H", "2i", 0.4185, 0.7534, 0.917], ["Cu", "1a", 0, 0, 0], ["C", "2i", 0.0032, 0.0316, 0.6532], ["C", "2i", 0.0335, 0.4978, 0.6496], ["C", "2i", 0.0566, 0.0125, 0.7747], ["C", "2i", 0.0597, 0.2626, 0.9266], ["C", "2i", 0.1055, 0.7294, 0.3665], ["C", "2i", 0.1039, 0.6173, 0.661], ["C", "2i", 0.1269, 0.2959, 0.5842], ["C", "2i", 0.143, 0.3739, 0.9219], ["C", "2i", 0.1817, 0.8503, 0.3762], ["C", "2i", 0.1984, 0.5269, 0.3005], ["C", "2i", 0.1961, 0.408, 0.5918], ["C", "2i", 0.2664, 0.6391, 0.3083], ["C", "2i", 0.3374, 0.1499, 0.0399], ["C", "2i", 0.3336, 0.3735, 0.9781], ["C", "2i", 0.417, 0.492, 0.9712], ["C", "2i", 0.4323, 0.2569, 0.0377], ["O", "2i", 0.0359, 0.2993, 0.2917], ["O", "2i", 0.1044, 0.9358, 0.1499], ["O", "2i", 0.2482, 0.9453, 0.8005], ["O", "2i", 0.3323, 0.6247, 0.6189], ["O", "2i", 0.485, 0.1949, 0.3495]], "relaxed_in": "r²SCAN+rVV10", "starting_structure": "a measured one from the Crystallography Open Database"}, "ground_state": {"method": "r²SCAN+rVV10", "program": "dft", "energy_above_hull_meV_per_atom": 163}, "notes_on_the_results": {"notes": ["By their coarse meshes of k-points, the list's energies can be several meV off.", "The lowest orders that were compared lie within 1 meV per magnetic atom of each other, so in this method the crystal would order only below about 10 K, if at all, unless other pairs of spins couple more strongly.", "Its volume ends 6% smaller than in the measured structure from which it began. The calculation leaves out thermal and zero-point expansion.", "The magnetic order is undecided, since the lowest states are too close to rank with confidence. One of them has opposed spins and no net moment, and the values are for another.", "No state is clearly lower than this one, of those found from nine collinear starts. The list's distances and energies, per Cu, are from rougher runs with fewer k-points, on the structure relaxed from parallel spins. With the full k-points, and relaxed only where that promised a gain, the best other state lies 0.2 meV per Cu lower. That is so slight that parallel spins are shown by convention. The list leaves out further states, from 0.0 up."]}}